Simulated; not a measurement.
{"material": "ZnO with Ca on 8.33% of the cation sites, as a (0001) film at +1% biaxial strain", "series": ["ZnO with 4 X on cation sites, in a cell of 48 formula units, as a film at +1% strain: the element X changes", "ZnO with 4 Ca on cation sites, in a cell of 48 formula units, as a film: the strain changes", "ZnO with n Ca on cation sites, in a cell of 48 formula units, as a film at +1% strain: the number n changes"], "method": "Plane-wave PAW DFT in our DFT code, with static nuclei, in a neutral periodic cell of 48 formula units, Zn44Ca4O48. Structures were searched with the learned potential PET-MAD, which also proposed the steps, and relaxed on r²SCAN+rVV10's forces at the k-point (¼, ¼, ¼). Values in r²SCAN, PBEsol and LDA are each relaxed again in that functional, on its own lattice, and HSE06's are single points on the r²SCAN+rVV10 structures. Energies, gaps and charges are taken on four k-points that include Γ, after a search for lower electronic states, which also tries spin in the main method, and in the others if the gap is narrow. A gap is between the last filled and the first empty level there, a defect's included. The smooth cutoff is centred at 570 eV, or 510 eV in HSE06. The film is a bulk cell with no surfaces, whose plane is held at this strain from the same composition's stress-free wurtzite phase (positive is tensile). Its height is free. The cations are in one fixed quasi-random arrangement. Coordinations are Hoppe's effective ones, with their weighted bond lengths. The dopants' and vacancies' sites aren't searched again in the reversed state, so it can differ in energy. Uniform reversal is a climbing elastic band on which the columns of atoms along c are held in step. The atoms are otherwise free. A barrier is its top over the starting state. That top wasn't tested for a second unstable direction, so a lower way may lie beside it. The polarisation is half the charge that a reversal moves along c, by Berry phases. Those phases, and the images' and the reversed state's energies, are at (¼, ¼, ¼). The steepest slope is the field along c at which the band's own path would run downhill throughout. Nothing is relaxed in a field, so it only estimates the intrinsic coercive field. Real films switch by nuclei and moving walls, at lower fields. The free path holds no atoms, and its barrier depends on the cell's size. It was searched with PET-MAD, on which its way between the saddles rests. The other methods have only the saddle that is highest in the main one.", "known_errors": ["The checks against measurements give mean differences, for r²SCAN+rVV10 unless another method is named. Our marks were set beforehand. A value's is in brackets, and changes between compositions or stresses have to be within 50% of their size, with 80% going the right way.", "The polarisation, against the remanent one of AlScN, AlBN, AlYN, AlGdN, GaScN and ZnMgO films: 7% off on 15 values (mark 10%); the changes are 37% off; 6 of 6 go the right way. This met our marks.", "The steepest slope of a uniform reversal's energy against its polarisation, in stress-free cells, against alloy films' coercive fields: 4.0 times as large on 9 values (mark 50%). This missed our marks. In clamped AlScN it's 6 times. Films switch by nuclei and moving walls.", "That slope's relative changes, against those of coercive fields: the changes are 39% off; 12 of 14 go the right way. This met our marks.", "Barriers have no measured values. Other dopants weren't checked, nor the effects of vacancies.", "VASP's r²SCAN+rVV10 differs by 1% on 6 barriers (of 228 meV per formula unit on average).", "In undoped crystals, on 24 barriers (of 409 meV per formula unit on average), the differences from the RPA are 3% for r²SCAN+rVV10, 4% for r²SCAN, 8% for PBEsol, 4% for LDA and 2% for HSE06.", "The free path is searched twice, the second time harder, and the lower sound one is kept. ", "Our DFT code warns that the Berry phases' mesh is coarse, but 2×2×4 k-points changed 7 polarisations by 0.2% at most.", "Another quasi-random arrangement of the dopants changed 12 uniform barriers by 4% on average, and 19 meV per formula unit at most."], "starting_state": {"r²SCAN+rVV10": {"a_A": 3.304, "c_A": 5.142, "c_over_a": 1.556, "mean_u": 0.3898, "least_and_most_buckling_of_a_column_A": [0.43, 0.6], "volume_per_cation_site_A3": 24.3, "by_element": {"Zn": {"coordination": 4.0, "bond_A": 1.977, "bader_charge_e": 1.28}, "Ca": {"coordination": 4.1, "bond_A": 2.211, "bader_charge_e": 1.54}, "O": {"coordination": 3.9, "bond_A": 1.986, "bader_charge_e": -1.3}}, "mean_stress_in_the_plane_GPa": 1.8}, "gap_eV": {"r²SCAN+rVV10": 1.46, "HSE06": 2.79}}, "uniform_reversal": {"by the layered hexagonal structure": {"motion": "Each buckled layer flattens, and buckles the other way.", "barrier_meV_per_formula_unit": {"r²SCAN+rVV10": 171.1, "r²SCAN": 172.9, "PBEsol": 173.9, "LDA": 185.9, "HSE06": 206.4}, "polarisation_uC_per_cm2": {"r²SCAN+rVV10": 75.9, "r²SCAN": 75.7, "PBEsol": 76.9, "LDA": 78.9}, "steepest_slope_as_a_field_there_and_back_MV_per_cm": {"r²SCAN+rVV10": [21.4, 21.3], "r²SCAN": [21.4, 21.4], "PBEsol": [21.3, 21.3], "LDA": [23.1, 23.1]}, "reversed_state's_energy_meV_per_formula_unit": {"r²SCAN+rVV10": 0.0, "r²SCAN": 0.0, "PBEsol": 0.0, "LDA": -0.1}, "r²SCAN+rVV10": {"anions'_mean_travel_against_the_cations_A": 1.133, "effective_charge_of_an_anion_over_that_travel_e": -2.03, "images": {"charge_switched_uC_per_cm2": [0.0, 6.0, 15.2, 28.5, 44.2, 60.2, 75.9, 92.0, 108.0, 123.7, 137.0, 146.1, 151.8], "energy_meV_per_formula_unit": [0.0, 7.9, 32.6, 74.0, 122.3, 158.4, 171.3, 157.9, 121.3, 73.2, 31.9, 7.4, 0.0], "largest_force_left_eV_per_A": 0.03}}, "top": {"r²SCAN+rVV10": {"a_A": 3.304, "c_A": 4.771, "c_over_a": 1.444, "mean_u": 0.5, "least_and_most_buckling_of_a_column_A": [-0.01, 0.0], "volume_per_cation_site_A3": 22.55, "by_element": {"Zn": {"coordination": 3.3, "bond_A": 1.91, "bader_charge_e": 1.3}, "Ca": {"coordination": 4.6, "bond_A": 2.177, "bader_charge_e": 1.51}, "O": {"coordination": 3.3, "bond_A": 1.92, "bader_charge_e": -1.32}}, "mean_stress_in_the_plane_GPa": -14.2}, "gap_eV": {"r²SCAN+rVV10": 1.71, "HSE06": 3.1}}}}, "lowest_free_path_found": {"search": "PET-MAD relaxed 10 paths, towards 1 reversed state. The one that was kept, by its r²SCAN+rVV10 top, began as the route by the layered hexagonal structure, taken by single columns. It has 16 high summits in PET-MAD, of which r²SCAN+rVV10 refined 1.", "barrier_meV_per_formula_unit": {"r²SCAN+rVV10": 54.5, "r²SCAN": 50.0, "PBEsol": 48.7, "LDA": 55.0, "HSE06": 48.7}, "r²SCAN+rVV10": {"barrier_eV_per_cell": 2.62, "barrier_over_the_lowest_uniform_one": 0.32, "columns_at_the_top": {"under a fifth of the way": 8, "on their way": 1, "over four fifths of the way": 15}}, "top": {"r²SCAN+rVV10": {"a_A": 3.304, "c_A": 5.193, "c_over_a": 1.572, "mean_u": 0.5345, "least_and_most_buckling_of_a_column_A": [-0.63, 0.62], "volume_per_cation_site_A3": 24.55, "by_element": {"Zn": {"coordination": 3.9, "bond_A": 1.968, "bader_charge_e": 1.28}, "Ca": {"coordination": 4.1, "bond_A": 2.215, "bader_charge_e": 1.54}, "O": {"coordination": 3.8, "bond_A": 1.977, "bader_charge_e": -1.31}}, "mean_stress_in_the_plane_GPa": 0.1}, "gap_eV": {"r²SCAN+rVV10": 1.46, "HSE06": 2.8}}}, "changes": {"from": "ZnO with Ca on 8.33% of the cation sites, as a (0001) film at 0% biaxial strain", "the barrier to uniform reversal by the layered hexagonal structure, in meV per formula unit": {"r²SCAN+rVV10": -48.1, "r²SCAN": -44.7, "PBEsol": -43.3, "LDA": -49.0, "HSE06": -45.8, "methods_agree_on_the_sign": "yes"}, "the barrier on the lowest free path found, in meV per formula unit": {"r²SCAN+rVV10": -4.6, "r²SCAN": -3.7, "PBEsol": -3.5, "LDA": -4.5, "HSE06": -1.9, "methods_agree_on_the_sign": "too close to tell"}, "the polarisation that reverses by the layered hexagonal structure, in μC/cm²": {"r²SCAN+rVV10": -4.8, "r²SCAN": -4.6, "PBEsol": -4.5, "LDA": -4.8, "methods_agree_on_the_sign": "yes"}}, "r²SCAN+rVV10_structure_at_the_top_by_the_layered_hexagonal_structure": {"cell_A": [[9.912, 0.0, 0.0], [0.0, 11.445, 0.0], [0.0, 0.0, 9.541]], "fractional_positions": {"Zn": "0.0012 0.0019 0.9733; 0.1667 0.2518 0.9736; 0.0032 0.1687 0.2191; 0.1639 0.4185 0.2190; 0.9937 0.0037 0.4712; 0.1613 0.2497 0.4705; 0.0002 0.1692 0.7262; 0.1632 0.4155 0.7224; 0.9994 0.4988 0.9701; 0.1651 0.7487 0.9716; 0.0023 0.6641 0.2191; 0.1626 0.9132 0.2200; 0.9909 0.4997 0.4742; 0.1579 0.7474 0.4724; 0.9986 0.6639 0.7263; 0.1601 0.9146 0.7239; 0.3307 0.9980 0.9724; 0.4995 0.2448 0.9747; 0.3296 0.1670 0.2179; 0.4970 0.4096 0.2214; 0.5055 0.2453 0.4714; 0.3277 0.1613 0.7279; 0.3330 0.5011 0.9703; 0.4995 0.7528 0.9708; 0.3312 0.6686 0.2159; 0.4996 0.9237 0.2192; 0.5062 0.7515 0.4747; 0.3313 0.6742 0.7266; 0.5018 0.9181 0.7258; 0.6682 0.9995 0.9710; 0.8338 0.2490 0.9750; 0.6679 0.1667 0.2190; 0.8357 0.4113 0.2197; 0.6739 0.0022 0.4746; 0.8340 0.2495 0.4702; 0.6729 0.1607 0.7260; 0.8365 0.4143 0.7257; 0.6683 0.4996 0.9729; 0.8364 0.7526 0.9715; 0.8367 0.9239 0.2215; 0.6722 0.5003 0.4740; 0.8367 0.7527 0.4748; 0.6704 0.6736 0.7259; 0.8381 0.9179 0.7244", "Ca": "0.3305 0.9978 0.4723; 0.5041 0.4112 0.7256; 0.3297 0.5044 0.4695; 0.6690 0.6675 0.2217", "O": "0.0030 0.0048 0.2156; 0.1666 0.2524 0.2156; 0.9985 0.1664 0.4774; 0.1466 0.4111 0.4636; 0.0008 0.0039 0.7291; 0.1675 0.2509 0.7286; 0.0003 0.1685 0.9680; 0.1679 0.4181 0.9786; 0.9968 0.5001 0.2158; 0.1655 0.7479 0.2145; 0.9966 0.6623 0.4774; 0.1441 0.9089 0.4681; 0.0001 0.4986 0.7286; 0.1622 0.7505 0.7296; 0.9984 0.6652 0.9680; 0.1657 0.9155 0.9759; 0.3290 0.0006 0.2252; 0.4983 0.2446 0.2156; 0.3321 0.1838 0.4716; 0.5155 0.4096 0.4776; 0.3290 0.9943 0.7199; 0.5007 0.2258 0.7297; 0.3306 0.1643 0.9743; 0.4985 0.4145 0.9686; 0.3347 0.5008 0.2240; 0.4853 0.7613 0.2145; 0.3333 0.6895 0.4738; 0.5193 0.9128 0.4785; 0.3192 0.5088 0.7171; 0.5016 0.7504 0.7308; 0.3339 0.6666 0.9696; 0.4992 0.9198 0.9663; 0.6676 0.0003 0.2161; 0.8359 0.2461 0.2257; 0.6702 0.1652 0.4667; 0.8313 0.4135 0.4726; 0.6706 0.9963 0.7298; 0.8324 0.2495 0.7196; 0.6689 0.1663 0.9783; 0.8340 0.4141 0.9727; 0.6655 0.4820 0.2141; 0.8524 0.7616 0.2275; 0.6698 0.6654 0.4699; 0.8340 0.9169 0.4748; 0.6844 0.5109 0.7321; 0.8371 0.7531 0.7187; 0.6686 0.6688 0.9770; 0.8352 0.9175 0.9712"}}, "run_times": ["one route's r²SCAN+rVV10 relaxations and elastic bands in our DFT code, with starts and steps from PET-MAD (96 atoms): 505 s on 8 vCPUs (AMD EPYC 9755).", "a search for paths with PET-MAD, and its r²SCAN+rVV10 saddles in our DFT code, 2 runs (96 atoms): 2,037 to 5,056 s each on 16 vCPUs (AMD EPYC 9755).", "r²SCAN+rVV10 single points in our DFT code, with a search for lower electronic states and Bader charges (96 atoms): 498 s on 8 vCPUs (AMD EPYC 9755).", "the phases, bands and saddle relaxed again in r²SCAN, in our DFT code, with steps from PET-MAD (96 atoms): 492 s on 8 vCPUs (AMD EPYC 9755).", "r²SCAN single points in our DFT code, with a search for lower electronic states (96 atoms): 153 s on 8 vCPUs (AMD EPYC 9755).", "the phases, bands and saddle relaxed again in PBEsol, in our DFT code, with steps from PET-MAD (96 atoms): 596 s on 8 vCPUs (AMD EPYC 9755).", "PBEsol single points in our DFT code, with a search for lower electronic states (96 atoms): 99 s on 8 vCPUs (AMD EPYC 9755).", "the phases, bands and saddle relaxed again in LDA, in our DFT code, with steps from PET-MAD (96 atoms): 515 s on 8 vCPUs (AMD EPYC 9755).", "LDA single points in our DFT code, with a search for lower electronic states (96 atoms): 90 s on 8 vCPUs (AMD EPYC 9755).", "HSE06 single points in our DFT code, with a search for lower electronic states (96 atoms): 29 s on one H100.", "r²SCAN+rVV10 single points in our DFT code, with a search for lower electronic states and Berry phases (96 atoms): 208 s on 8 vCPUs (AMD EPYC 9755).", "r²SCAN single points in our DFT code, with a search for lower electronic states and Berry phases (96 atoms): 227 s on 8 vCPUs (AMD EPYC 9755).", "PBEsol single points in our DFT code, with a search for lower electronic states and Berry phases (96 atoms): 202 s on 8 vCPUs (AMD EPYC 9755).", "LDA single points in our DFT code, with a search for lower electronic states and Berry phases (96 atoms): 143 s on 8 vCPUs (AMD EPYC 9755)."]}